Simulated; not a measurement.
{"formula": "Li7N2I", "space_group": "R3m", "property": "band gap", "method": {"name": "HSE06, without phonons or spin–orbit coupling, but for the values that name the coupling", "program": "dft", "known_error": "In our tests on 150 semiconductors to which it gave 1 to 4 eV, HSE06 missed the measured gap by 0.3 eV on average, and was up to about 1 eV too narrow in ionic ones."}, "notes": ["HSE06's band edges were sought on its k-mesh, at points where the ground state's bands lie at or near their edges, and where its own levels pointed to a narrower gap. So a place that symmetry doesn't fix is usually taken from those bands, and is only rough.", "The change that spin–orbit coupling makes to the gap is from HSE06 made self-consistent with it.", "Coordinates of k are in the reciprocal axes of the conventional cell."], "structure": {"cell": {"a": 7.303, "c": 17.877}, "sites": [["Li", "3a", 0, 0, 0], ["Li", "3a", 0, 0, 0.1153], ["Li", "9b", 0.1154, 0.8846, 0.4137], ["Li", "9b", 0.1416, 0.8584, 0.1784], ["Li", "9b", 0.1721, 0.8279, 0.7266], ["Li", "9b", 0.2128, 0.7872, 0.9629], ["N", "3a", 0, 0, 0.2277], ["N", "9b", 0.154, 0.846, 0.0646], ["I", "3a", 0, 0, 0.6015], ["I", "3a", 0, 0, 0.8413]], "relaxed_in": "r²SCAN", "starting_structure": "a calculated one from the Materials Project"}, "values": {"band_gap_eV": 2.88, "gap_type": "indirect", "valence_top_at": "near k = (0.3, 0.39, 0.51)", "conduction_bottom_at": "Γ", "least_direct_gap_eV": 2.93, "least_direct_gap_at": "Γ", "band_gap_with_spin_orbit_eV": 2.87, "least_direct_gap_with_spin_orbit_eV": 2.91}, "ground_state": {"method": "r²SCAN", "program": "dft", "energy_above_hull_meV_per_atom": 1, "band_gap_eV": 2.38, "band_gap_with_spin_orbit_eV": 2.38, "magnetic_order": "none"}, "notes_on_the_results": {"notes": ["The remaining notes are on the crystal's structure and ground state.", "The crystal's relaxation began in space group Cm with 20 atoms in the primitive cell, and ended within 0.03 Å of the higher symmetry of space group R3m."]}, "run_times": {"this_property": ["HSE06 single point with band energies, 2 runs (20 atoms): 25 s (16 k-points, bands at 2 k-points) and 35 s (48 k-points, bands at 5 k-points) on 16 vCPUs.", "HSE06+SOC single point with band energies (20 atoms, 16 k-points, bands at 2 k-points): 91 s on 16 vCPUs (AMD EPYC).", "Together these used 40 vCPU-minutes."]}}